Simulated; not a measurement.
{"formula": "WSe2", "space_group": "P6_3mc", "property": "phonon spectrum", "method": {"name": "harmonic phonons by finite displacements in r²SCAN+rVV10", "program": "The DFT code for the forces and phonopy 4.13 for the interpolation, with our own scripts for the force constants and sums", "known_error": "In our tests of r²SCAN on insulators without moments, the highest optical frequency at Γ, without any longitudinal shift, was typically 1.3% from the measured one (91 crystals) and the entropy at 298 K 1.2% (62), with nine in ten within about 6 and 4%, but one soft polar mode was 30% too low."}, "notes": ["The force constants are from frozen waves at 8 distinct wavevectors, on a superlattice that is at least 11 Å across.", "The LO–TO splitting is from Born charges and ε∞ found by perturbation theory with r²SCAN.", "The sums over the modes are given whether or not the crystal survives to each temperature, and leave out anharmonicity and thermal expansion.", "An instability between the calculated wavevectors could be missed, as could a weak one to a uniform strain.", "The Debye temperature is that of a Debye spectrum with the same mean frequency, and can lie far from the usual one, which rests on the sound waves.", "The dispersion's lines are in the reciprocal axes of the conventional cell, and run from Γ up to the wave that doubles the primitive cell. A point with * is interpolated, which is least sure for the lowest branches, and can make a real mode imaginary. At ζ = 0 the longitudinal modes have their shift for that direction.", "The values leave out spin–orbit coupling.", "The remaining notes are on the crystal's structure and ground state.", "The gap in r²SCAN+rVV10 is typically 20 to 30% too narrow, by our tests."], "caution": "Some of these results are doubtful; see the notes after them.", "values": {"has_imaginary_modes": null, "highest_frequency_cm-1": 311, "optical_frequencies_at_gamma_cm-1": [10, 10, 14, 14, 18, 18, 23, 25, 34, 174, 174, 175, 175, 175, 175, 176, 176, 248, 248, 248, 248, 248, 248, 248, 248, 251, 253, 253, 255, 308, 310, 310, 311], "frequencies_at_zone_boundary_cm-1": {"A": [6, 6, 6, 6, 13, 13, 17, 17, 17, 17, 32, 32, 175, 175, 175, 175, 176, 176, 176, 176, 248, 248, 248, 248, 248, 248, 248, 248, 252, 252, 254, 254, 309, 309, 310, 310], "M": [98, 99, 100, 101, 122, 123, 124, 125, 130, 130, 131, 131, 193, 194, 194, 195, 212, 214, 214, 215, 231, 232, 232, 232, 241, 242, 242, 242, 259, 259, 259, 259, 265, 266, 266, 266], "L": [99, 99, 101, 101, 122, 122, 125, 125, 130, 130, 131, 131, 193, 193, 195, 195, 213, 213, 215, 215, 231, 231, 232, 232, 241, 241, 242, 242, 259, 259, 259, 259, 265, 265, 266, 266]}, "dispersion_cm-1": {"(ζ, 0, 0)": {"ζ = 0": [0, 0, 0, 10, 10, 14, 14, 18, 18, 23, 25, 34, 174, 174, 175, 175, 175, 175, 176, 176, 248, 248, 248, 248, 248, 248, 248, 249, 251, 253, 253, 255, 308, 309, 310, 311], "ζ = 1/4*": [64, 66, 66, 69, 78, 79, 79, 80, 110, 112, 112, 113, 184, 185, 186, 186, 208, 209, 209, 211, 224, 224, 225, 225, 245, 246, 246, 246, 265, 266, 267, 268, 280, 281, 281, 281], "ζ = 1/2": [98, 99, 100, 101, 122, 123, 124, 125, 130, 130, 131, 131, 193, 194, 194, 195, 212, 214, 214, 215, 231, 232, 232, 232, 241, 242, 242, 242, 259, 259, 259, 259, 265, 266, 266, 266]}, "(ζ, ζ, 0)": {"ζ = 0": [0, 0, 0, 10, 10, 14, 14, 18, 18, 23, 25, 34, 174, 174, 175, 175, 175, 175, 176, 176, 248, 248, 248, 248, 248, 248, 248, 249, 251, 253, 253, 255, 308, 309, 310, 311], "ζ = 1/3": [100, 100, 100, 100, 127, 127, 129, 129, 144, 144, 144, 144, 205, 205, 205, 205, 215, 215, 216, 216, 219, 219, 219, 219, 250, 250, 250, 250, 254, 254, 254, 254, 258, 258, 258, 258], "ζ = 1/2": [98, 99, 100, 101, 122, 123, 124, 125, 130, 130, 131, 131, 193, 194, 194, 195, 212, 214, 214, 215, 231, 232, 232, 232, 241, 242, 242, 242, 259, 259, 259, 259, 265, 266, 266, 266]}, "(0, 0, ζ)": {"ζ = 0": [0, 0, 0, 10, 10, 14, 14, 18, 18, 23, 25, 34, 174, 174, 175, 175, 175, 175, 176, 176, 248, 248, 248, 248, 248, 248, 248, 248, 251, 253, 253, 255, 309, 309, 310, 311], "ζ = 1/4*": [3, 3, 7, 9, 9, 15, 15, 17, 17, 19, 29, 34, 174, 174, 175, 175, 176, 176, 176, 176, 248, 248, 248, 248, 248, 248, 248, 248, 251, 252, 254, 255, 309, 309, 310, 311], "ζ = 1/2": [6, 6, 6, 6, 13, 13, 17, 17, 17, 17, 32, 32, 175, 175, 175, 175, 176, 176, 176, 176, 248, 248, 248, 248, 248, 248, 248, 248, 252, 252, 254, 254, 309, 309, 310, 310]}}, "density_of_states": {"bin_width_cm-1": 20, "percent_of_modes": [0, 2, 2, 3, 6, 10, 10, 0, 1, 8, 13, 10, 18, 14, 2, 1]}, "mean_frequency_cm-1": 190, "mean_frequency_by_element_cm-1": {"W": 168, "Se": 201}, "debye_temperature_of_the_mean_frequency_K": 364, "widest_gap_cm-1": 30, "branch_groups": [{"branches": 12, "range_cm-1": [0, 144], "kinetic_energy_percent": {"W": 58, "Se": 42}}, {"branches": 24, "range_cm-1": [174, 311], "kinetic_energy_percent": {"Se": 79, "W": 21}}], "zero_point_energy_meV_per_atom": 35.3, "vibrational_free_energy_meV_per_atom": {"50 K": 35, "100 K": 32, "200 K": 16, "298 K": -11, "600 K": -136, "1000 K": -360}, "vibrational_entropy_J_per_K_mol_atoms": {"50 K": 2.7, "100 K": 9.2, "200 K": 21.6, "298 K": 30.5, "600 K": 47.2, "1000 K": 59.8}, "isochoric_heat_capacity_J_per_K_mol_atoms": {"50 K": 5.4, "100 K": 14.0, "200 K": 21.1, "298 K": 23.1, "600 K": 24.5, "1000 K": 24.8}, "isochoric_specific_heat_at_298_K_J_per_g_K": 0.203, "mean_on_site_force_constant_N_per_m": {"W": 374, "Se": 205}, "rms_displacement_along_one_axis_at_298_K_Å": null, "rms_displacement_along_one_axis_at_0_K_Å": null, "rms_displacement_by_axis_at_298_K_Å": null}, "measured": ["Measured on WSe2 (P63/mmc): Debye temperature 235 K (polycrystal, calorimetric, relaxation calorimetry).", "Measured on WSe2 (P63/mmc): heat capacity 24.2 J/(K·mol of atoms) (298.15 K).", "Measured on WSe2 (P63/mmc): heat capacity 72.6 J/(mol K) (298.15 K).", "Measured on WSe2 (P63/mmc): highest zone-centre phonon 310 cm⁻¹ (resonant Raman scattering).", "Measured on WSe2 (P63/mmc): standard entropy 103.2 J/(mol K) (298 K, from 1460-1600 K data, uncertainty 33, vapour pressure).", "Measured on WSe2 (P63/mmc): standard entropy 89.9 J/(mol K) (powder, 298.15 K, heat capacity extrapolated from 60 K to 0 K, uncertain, heat capacity integration).", "Measured on WSe2 (P63/mmc): standard entropy 89.9 J/(mol K), or 30 J/(K·mol of atoms) (powder, 298.15 K, heat capacity extrapolated from 60 K to 0 K, uncertain, heat capacity integration)."], "structure": {"cell": {"a": 3.303, "c": 26.5}, "sites": [["W", "2b", "1/3", "2/3", 0], ["W", "2b", "1/3", "2/3", 0.2517], ["Se", "2a", 0, 0, 0.0628], ["Se", "2a", 0, 0, 0.4372], ["Se", "2b", "1/3", "2/3", 0.6889], ["Se", "2b", "1/3", "2/3", 0.8145]], "relaxed_in": "r²SCAN+rVV10", "starting_structure": "a calculated one from the Open Quantum Materials Database"}, "ground_state": {"method": "r²SCAN+rVV10", "program": "dft", "energy_above_hull_meV_per_atom": 5, "magnetic_order": "none"}, "notes_on_the_results": {"notes": ["The mode of 6 cm⁻¹ at A is within the calculation's noise of zero, and so might be imaginary.", "The optical frequencies at Γ are without the shift of the longitudinal modes, which takes none above the highest.", "The zone's boundary is listed only where a wave doubles the cell. The softest mode there has 54% of its kinetic energy on W and 46% on Se, and moves the atoms mostly perpendicular to c.", "A mode at Γ or on the zone's boundary is too soft, beside the calculation's noise, to be sure of its frequency or that it's real, so the displacements are unsettled and may be far off, and the sums at 50 to 200 K are less sure than the rest.", "The remaining notes are on the crystal's structure and ground state.", "The crystal lies 5 meV per atom above another structure of this formula, a measured one (COD 9012193) in space group P6_3/mmc."]}, "run_times": {"this_property": ["r²SCAN+rVV10 single point (12 atoms, 216 k-points): 50 s on 4 vCPUs (Intel Xeon).", "r²SCAN+rVV10 single point, 71 runs: from 33 s (12 atoms, 216 k-points) to 11 min (72 atoms, 36 k-points) on 16 vCPUs (Intel Xeon), summing to 3.2 h.", "r²SCAN DFPT permittivity and Born charges with their ground state (12 atoms, 64 k-points, 242-point k-mesh for the density and further k-points of its own for the field's response): 61 s on 16 vCPUs (AMD EPYC).", "phonopy, phonon spectrum and thermal properties from given force constants (12 atoms): 3 s on 4 vCPUs (AMD EPYC).", "phonopy, phonon density of states from given force constants (12 atoms): 2 s on 4 vCPUs (AMD EPYC).", "phonopy, phonon dispersion from given force constants (12 atoms): 2 s on 4 vCPUs (AMD EPYC).", "Together these used 51 vCPU-hours."]}}